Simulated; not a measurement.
{"formula": "BaTi2O5", "space_group": "Pnma", "property": "point defect", "of": {"defect": "O vacancy", "site": ["O", "4c", 0.2654, 0.25, 0.7201]}, "method": {"name": "DD-RSH-CAM supercell at one k-point, with the atoms held where r²SCAN left them after a search in PBEsol, and corrected for its size", "program": "Our DFT code for the hybrid's energies, with VASP 6.6.1 for the search and the defect's orbitals, our DFT code for the band gap and the permittivities, and pydefect 0.10.1 for the correction", "known_error": "Seven anion vacancies' levels were 0.2 eV from measured ones on average. Those checks against measurement, and any on this hybrid's levels in the notes, took its energies from VASP, and weren't repeated with our DFT code's, which are used here."}, "notes": ["The remaining notes are on the crystal's structure and ground state.", "In a wide-gap oxide of Ti, V, Nb, Ta, Mo or W, the gap in r²SCAN is typically 0 to 15% below the measured edge of absorption, by our tests."], "caution": "Some of these results are doubtful; see the notes after them.", "structure": {"cell": {"a": 10.304, "b": 3.919, "c": 10.913}, "sites": [["Ba", "4c", 0.05, 0.25, 0.177], ["Ti", "4c", 0.1468, 0.25, 0.5923], ["Ti", "4c", 0.2662, 0.25, 0.8974], ["O", "4c", 0.0996, 0.25, 0.9246], ["O", "4c", 0.1992, 0.25, 0.417], ["O", "4c", 0.2654, 0.25, 0.7201], ["O", "4c", 0.3258, 0.25, 0.0694], ["O", "4c", 0.4893, 0.25, 0.8508]], "relaxed_in": "r²SCAN", "starting_structure": "a calculated one from the Materials Project"}, "values": {"host_band_gap_eV": 6.02, "stable_charges": [2, 1, 0], "further_charges_may_be_stable": true, "transition_levels": [{"charges": "+2/+1", "above_valence_band_eV": 4.48, "below_conduction_band_eV": 1.54}, {"charges": "+1/0", "above_valence_band_eV": 6.01, "below_conduction_band_eV": 0.01}]}, "ground_state": {"method": "r²SCAN", "program": "our DFT code", "energy_above_hull_meV_per_atom": 1, "magnetic_order": "none"}, "notes_on_the_results": {"notes": ["Charges from +2 to 0 were calculated, in a supercell of 96 atoms whose images lie 10.3 Å apart. There, at one mean-value k-point, away from Γ, VASP relaxed nine defect structures with PBEsol, and then, with r²SCAN, the best at each charge that the defect held. A relaxation stops, often at its first step in the second functional, once it is predicted to gain under 4 meV more in the first or 8 meV in the second, and that gain is counted. One that runs out of steps may have up to 50 meV left. The size correction (after Kumagai and Oba) uses a static permittivity of 15 to 25 by axis. Of three sites it is on the one that is lowest at a charge of +2, by 0.04 and 0.93 eV in PBEsol. Its other charges were started only there, and on another site its levels may differ. Of the five sites that O has, only three were calculated.", "VASP then ran DD-RSH-CAM on four of the defect's structures and on the perfect cell, with the atoms held. Those are the states that were stable in r²SCAN or might become so, and the hybrid hasn't tested any other charge. The valence-band top is the perfect cell's highest level, moved by r²SCAN's step from its k-point to the true top, and the gap of 6.0 eV is DD-RSH-CAM's by our DFT code. DD-RSH-CAM's share of exact exchange falls from 100% at short range to 23% at long range, which is the inverse of the crystal's electronic permittivity, and is half way between at 0.3 Å. Where a band edge is made of d levels whose shell isn't full, DD-RSH-CAM's gap can be far too wide: by 1 to 3 eV in the monoxides from MnO to NiO (Liu et al., 2020, J. Phys.: Condens. Matter 32, 015502). In our tests it is 0.7 eV too wide in TiO₂, whose shell is empty, and in LiCoO₂, whose cobalt has no moment, it is 6.5 eV where HSE06 gives 4.2. Our DFT code then ran each of VASP's DD-RSH-CAM supercells again, with its own PAW files, starting from VASP's spins, and sought no other spin. The hybrid's energies and forces, the potentials for its size corrections and the perfect cell's levels are all our DFT code's. VASP's runs give only the shapes and heights of the defect's orbitals, which decide whether a state counts, and the atoms' shares of the spin.", "As the Fermi level rises through the gap, the defect's charge goes from +2 to +1, then 0. (+2/+1) lies 4.48 eV above the valence-band top and 1.54 eV below the conduction-band bottom. (+1/0) lies 6.01 eV above the valence-band top and 0.01 eV below the conduction-band bottom. No negative state was found to be stable in the gap.", "Counting from the valence-band top, the study from r²SCAN's energies, in HSE06's gap of 4.5 eV, has (+2/+1) at 3.72 eV; (+1/0) unsettled at 4.53 eV. That puts (+2/+1) 0.82 eV below HSE06's conduction-band bottom. That study's energy at a charge of +1 isn't plain r²SCAN's, whose self-interaction tends to spread a carrier. The trapped electron's energy is taken from its orbital, as calculated in the same structure without that carrier.", "At a charge of +2, one O atom nearby moves 2.5 Å, into the empty site (so that the vacancy is then on that atom's site), and then has 2 Ti at 1.85 to 1.89 Å. At a charge of +1, with one unpaired electron and 89% of the atoms' spin on one Ti, one O atom nearby moves 2.6 Å, into the empty site (so that the vacancy is then on that atom's site), and then has 2 Ti at 1.84 to 1.94 Å. At a charge of 0, its 2 nearest Ti (at first 1.85 to 1.93 Å away) move by under 0.05 Å on average.", "At a charge of +1, DD-RSH-CAM leaves a force of 2.3 eV/Å, net of any in the perfect cell, on an atom, so that state might gain up to some tenths of an eV by relaxing. With self-interaction taken out, the study in r²SCAN traps an electron 0.82 eV from the conduction-band bottom, at a charge of +1. Methods can differ by half an eV or more on such a carrier, even on one structure.", "No run was made at a negative charge, since the search stops where PBEsol shows no level of the defect's own for more electrons, so such a state isn't ruled out.", "At a charge of +2 and +1 the vacancy has moved from the site that is named to a neighbouring one, which may be of another kind. Only the nearest neighbours are listed, so longer bonds may be left out."]}, "run_times": {"this_property": ["Our DFT code, r²SCAN DFPT permittivity and Born charges with their ground state (32 atoms, 24 k-points, further k-points of its own for the field's response): 19 s on 16 vCPUs (AMD EPYC).", "Our DFT code, RPA@r²SCAN dielectric matrix at one q-point with its ground state (32 atoms, 2 k-points, 1,838 empty bands, 150 eV screening cutoff): 86 s on 16 vCPUs (AMD EPYC).", "Our DFT code, DD-RSH-CAM single point (32 atoms, 12 k-points): 2.5 min on 16 vCPUs (AMD EPYC).", "Our DFT code, DD-RSH-CAM's screened stand-in single point with band energies (32 atoms, 12 k-points, bands at 1 k-point): 3.0 min on 16 vCPUs (AMD EPYC).", "Our DFT code, r²SCAN single point (32 atoms, 24 k-points): 22 s on 4 vCPUs (AMD EPYC).", "Our DFT code, HSE06 single point with band energies (32 atoms, 12 k-points, bands at 1 k-point): 1.8 min on 16 vCPUs (AMD EPYC).", "Our DFT code, r²SCAN single point with band energies (32 atoms, 48 k-points, bands at 4 k-points): 11 s on 16 vCPUs (AMD EPYC).", "Our DFT code, r²SCAN DFPT Γ-point phonons, permittivity and Born charges with their ground state (32 atoms, 24 k-points, further k-points of its own for the field's response): 1.7 min on 16 vCPUs (AMD EPYC).", "pydefect, finite-size charge corrections, 18 runs: 2 to 9 s each on 4 vCPUs (AMD EPYC), summing to 58 s.", "Our DFT code, DD-RSH-CAM single point of a supercell, 5 runs (1 k-point): from 5.3 min (95 atoms) to 38 min (95 atoms, spin-polarised) on 4 vCPUs (Intel Xeon), summing to 92 min.", "Its runs, timed or not, include those on the perfect crystal, and the semilocal search for the defect's structures."]}}